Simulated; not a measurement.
{"series": "A vacancy of Mo, in a stack of amorphous Al₂O₃ between Mo(110) electrodes with 6.2 more O per nm², by its depth", "what_changes": "its depth", "about": "These values are gathered from the members' own records, and the series may have further members that aren't given here. A pair of members is compared in the methods that have both. The methods disagree on it if two put it in opposite orders, each by more than any stated margin, and it's otherwise too close to tell if one is within that margin. Signs are counted likewise. A percentage is null where the mean size is within the margin. Agreement between methods doesn't show that they're right.", "quantities": [{"quantity": "the formation energy at the electrode's Fermi level, with atoms from their elements, in eV", "methods_and_checks": ["Plane-wave PAW DFT, with waves that fade out about a cutoff of 510 eV and end at 561, a shifted 2×2×1 k-mesh and 0.2 eV of Gaussian smearing, extrapolated to none. The meta-GGA r²SCAN relaxed all the atoms, and so did the screened hybrid HSE06 for a defect that was put over 3.5 Å into the oxide. The other values, with the meta-GGA LAK's and the GGA PBEsol's, are single points on r²SCAN's structures. Each functional's last run had a search for lower electronic states, and a free spin unless a note says otherwise. A hybrid gives the oxide the widest gap of these, and is the least suited to the metal. Against 10 measured barriers for electrons, in stacks with stoichiometric interfaces, HSE06 was 1.34 eV off on average (42% of their size), mostly too low. That failed our check, as it did no better between like cases than predicting no change. Against 8 measured barriers for electrons, in stacks with oxidised interfaces, HSE06 was 0.80 eV off on average (25% of their size), mostly too low. That failed our check, as it did no better between like cases than predicting no change. A defect's shift of the barrier had the measured sign in 9 of 9 cases in HSE06, as a median over sites, though 7 of those medians were under 0.1 eV. No formation energy or size of a shift was checked. The members also differ in their sites' own bonding. The cell is neutral, so any charge on the defect comes from the electrodes, whose Fermi level sets it. Every value is for this cell's 8.9 × 10¹³ defects per cm², with no correction to a lone defect. Inside the oxide that density favours smaller charges, lowers a positive defect's levels and raises a negative one's. No value has vibrations or temperature. "], "members": [{"member": "4.4 Å inside the electrode from interface 1, where Mo34 had 14 Mo", "HSE06": 3.57, "LAK": 3.01, "r²SCAN": 3.06, "PBEsol": 3.02}, {"member": "in the electrode's outer plane at interface 1, where Mo72 had six Mo and three O", "HSE06": 1.37, "LAK": 1.22, "r²SCAN": 1.34, "PBEsol": 1.43}], "agreement": {"margin": 0.05, "all methods": {"on_each_member's_sign": {"agree": 2, "disagree": 0}, "on_each_pair's_order": {"agree": 1, "disagree": 0}}, "LAK against HSE06": {"on_each_member's_sign": {"agree": 2, "disagree": 0}, "on_each_pair's_order": {"agree": 1, "disagree": 0}, "mean_difference": -0.355, "mean_absolute_difference_as_percent_of_the_mean_size": 14.4, "mean_absolute_difference_in_changes_between_members_as_percent_of_their_mean_size": 18.6}, "r²SCAN against HSE06": {"on_each_member's_sign": {"agree": 2, "disagree": 0}, "on_each_pair's_order": {"agree": 1, "disagree": 0}, "mean_difference": -0.27, "mean_absolute_difference_as_percent_of_the_mean_size": 10.9, "mean_absolute_difference_in_changes_between_members_as_percent_of_their_mean_size": 21.8}, "PBEsol against HSE06": {"on_each_member's_sign": {"agree": 2, "disagree": 0}, "on_each_pair's_order": {"agree": 1, "disagree": 0}, "mean_difference": -0.245, "mean_absolute_difference_as_percent_of_the_mean_size": 12.3, "mean_absolute_difference_in_changes_between_members_as_percent_of_their_mean_size": 27.7}}}, {"quantity": "the shift of the electron barrier at the nearer interface, in eV", "methods_and_checks": ["Plane-wave PAW DFT, with waves that fade out about a cutoff of 510 eV and end at 561, a shifted 2×2×1 k-mesh and 0.2 eV of Gaussian smearing, extrapolated to none. The meta-GGA r²SCAN relaxed all the atoms, and so did the screened hybrid HSE06 for a defect that was put over 3.5 Å into the oxide. The other values, with the meta-GGA LAK's and the GGA PBEsol's, are single points on r²SCAN's structures. Each functional's last run had a search for lower electronic states, and a free spin unless a note says otherwise. A hybrid gives the oxide the widest gap of these, and is the least suited to the metal. Against 10 measured barriers for electrons, in stacks with stoichiometric interfaces, HSE06 was 1.34 eV off on average (42% of their size), mostly too low. That failed our check, as it did no better between like cases than predicting no change. Against 8 measured barriers for electrons, in stacks with oxidised interfaces, HSE06 was 0.80 eV off on average (25% of their size), mostly too low. That failed our check, as it did no better between like cases than predicting no change. A defect's shift of the barrier had the measured sign in 9 of 9 cases in HSE06, as a median over sites, though 7 of those medians were under 0.1 eV. No formation energy or size of a shift was checked. The members also differ in their sites' own bonding. The cell is neutral, so any charge on the defect comes from the electrodes, whose Fermi level sets it. Every value is for this cell's 8.9 × 10¹³ defects per cm², with no correction to a lone defect. Inside the oxide that density favours smaller charges, lowers a positive defect's levels and raises a negative one's. No value has vibrations or temperature. "], "members": [{"member": "4.4 Å inside the electrode from interface 1, where Mo34 had 14 Mo", "HSE06": 0.01, "LAK": 0.01, "r²SCAN": 0.01, "PBEsol": 0.01}, {"member": "in the electrode's outer plane at interface 1, where Mo72 had six Mo and three O", "HSE06": 0.23, "LAK": 0.22, "r²SCAN": 0.22, "PBEsol": 0.21}], "agreement": {"margin": 0.02, "all methods": {"on_each_member's_sign": {"agree": 1, "disagree": 0, "too_close_to_tell": 1}, "on_each_pair's_order": {"agree": 1, "disagree": 0}}, "LAK against HSE06": {"on_each_member's_sign": {"agree": 1, "disagree": 0, "too_close_to_tell": 1}, "on_each_pair's_order": {"agree": 1, "disagree": 0}, "mean_difference": -0.005, "mean_absolute_difference_as_percent_of_the_mean_size": 4.2, "mean_absolute_difference_in_changes_between_members_as_percent_of_their_mean_size": 4.5}, "r²SCAN against HSE06": {"on_each_member's_sign": {"agree": 1, "disagree": 0, "too_close_to_tell": 1}, "on_each_pair's_order": {"agree": 1, "disagree": 0}, "mean_difference": -0.005, "mean_absolute_difference_as_percent_of_the_mean_size": 4.2, "mean_absolute_difference_in_changes_between_members_as_percent_of_their_mean_size": 4.5}, "PBEsol against HSE06": {"on_each_member's_sign": {"agree": 1, "disagree": 0, "too_close_to_tell": 1}, "on_each_pair's_order": {"agree": 1, "disagree": 0}, "mean_difference": -0.01, "mean_absolute_difference_as_percent_of_the_mean_size": 8.3, "mean_absolute_difference_in_changes_between_members_as_percent_of_their_mean_size": 9.1}}}]}